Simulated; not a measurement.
{"formula": "Fe3IrP8", "space_group": "P2/m", "property": "magnetic ground state among collinear orders", "method": {"name": "r²SCAN", "program": "dft", "known_error": "On metals of V to Ni other than oxides and halides in our tests, it told rightly whether a magnet has a net moment or is an antiferromagnet in 82 of 96, made strong magnets' net moments 14% too large on average, and gave moments to 13 of 22 that have no magnetic order. Its competing phases and elements may have used any of our builds. Put on one zero, their energies agreed within 0.13 meV per atom in nine of ten, but about one magnetic run in fifty ended in another state."}, "notes": ["The moments are spins alone, and a site's is that within a sphere whose radius is about 0.4 of its atom's shortest bond.", "A label such as Fe1 counts that element's sites, in the structure's order.", "The values with spin–orbit coupling rest on a further run, with no atom moved and the spins started along c. All the others leave it out.", "The polarisation is averaged over about 0.1 eV.", "Moments that are too large can reverse the polarisation's sign, as they do in iron.", "r²SCAN puts the magnetic metals Cr, Fe and Co too low in energy beside many of their compounds, so one that has been made can seem unstable, most of all where that element is among its competing phases.", "In our tests r²SCAN made most magnetic metals' net moments too large, a few by over half. A weak moment can be several times too large, and even a large one may not be real."], "caution": "Some of these results are doubtful; see the notes after them.", "structure": {"cell": {"a": 4.956, "b": 2.823, "c": 11.377, "beta": 89.99}, "sites": [["Fe", "1a", 0, 0, 0], ["Fe", "2n", 0.4972, 0.5, 0.7525], ["Ir", "1c", 0, 0, 0.5], ["P", "2m", 0.174, 0, 0.6955], ["P", "2m", 0.1777, 0, 0.1818], ["P", "2n", 0.3264, 0.5, 0.936], ["P", "2n", 0.3487, 0.5, 0.4279]], "relaxed_in": "r²SCAN", "starting_structure": "a calculated one, made by putting other elements into a structure from the Materials Project or the Crystallography Open Database and relaxing it with the learned potential PET-OMat"}, "values": {"magnetic_order": "ferromagnetic", "kind_of_order_is_decided_in_this_method": false, "net_moment_μB_per_formula_unit": 0.93, "magnetisation_T": 0.068, "site_moments_μB": {"Fe1": -0.03, "Fe2": 0.6}, "spin_polarisation_at_fermi_level_percent": 52, "with_spin_orbit": {"sizes_of_spin_moments_μB": {"Fe": {"from": 0.04, "to": 0.6}}, "net_spin_moment_μB_per_formula_unit": 0.92}, "without_it_on_the_same_k_points": {"sizes_of_spin_moments_μB": {"Fe": {"from": 0.04, "to": 0.6}}, "net_spin_moment_μB_per_formula_unit": 0.92}, "list_of_orders": [{"order": "parallel spins", "energy_meV_per_magnetic_atom": 0}, {"order": "spins opposed in none of the Fe2–Fe2 pairs at 4.96 Å, none at 5.64 Å and all at 5.75 Å", "energy_meV_per_magnetic_atom": 0.1}, {"order": "spins opposed in none of the Fe2–Fe2 pairs at 4.96 Å, 1/3 at 5.64 Å and all at 5.75 Å", "energy_meV_per_magnetic_atom": 1.1}, {"order": "spins opposed in all of the Fe1–Fe1 pairs at 2.82 Å, none of the Fe2–Fe2 pairs at 4.96 Å, 1/3 at 5.64 Å and all at 5.75 Å", "energy_meV_per_magnetic_atom": 62}]}, "ground_state": {"method": "r²SCAN", "program": "dft", "energy_above_hull_meV_per_atom": 62}, "notes_on_the_results": {"notes": ["By their coarse meshes of k-points, the list's energies can be several meV off.", "The magnetic order is undecided, since the lowest states are too close to rank with confidence. One of them has opposed spins and no net moment, and the values are for another.", "This is the lowest state found from 23 collinear starts. The list's distances and energies, per magnetic atom, are from rougher runs with fewer k-points, on the structure relaxed from parallel spins. With the full k-points, and relaxed only where that promised a gain, the best other state of short period (spins opposed in none of the Fe2–Fe2 pairs at 4.96 Å, 1/3 at 5.64 Å and all at 5.75 Å) lies 0.4 meV per magnetic atom higher. An order that turns over less often, as with two layers up and two down, or unevenly, as with one spin in four, lies closer to parallel spins, at +0.3 meV per magnetic atom with the full k-points, but isn't counted as the best other state. The list leaves out further states, from +5.0 up. The atoms that count as magnetic here are 2/3 of the Fe.", "It isn't a half-metal: the minority spin has a gap of 0.45 eV, but the Fermi level lies 0.08 eV above it."]}}